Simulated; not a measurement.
{"formula": "SrSeO3", "space_group": "P2_1/m", "property": "orbital make-up of the electronic states", "method": {"name": "r²SCAN, with Löwdin's projections of the states", "program": "our DFT code", "known_error": "In our tests on 61 crystals, our DFT code and VASP agreed within 0.05 eV on a centre and 1 point on a share nine times in ten, but another choice of orbitals often changes a share by 10 to 60% of itself, and typically moves a centre by 0.1 eV, or by 0.3 for an early metal's d and 0.7 for a metal's p."}, "notes": ["Our DFT code projects the states on free atoms' orbitals, made orthogonal by Löwdin's method, and our own script averages over energy, so counts and shares are approximate.", "A shell's centre is the mean energy of the middle 80% of its filled states, over all its element's atoms, and its marks are the means around their 10% and 90% points. Its count includes its share of the bonds, so a formally empty shell has one too.", "What a shell has below the lowest energy that is counted, as in the 2s bands of N, O and F, is left out, so its count can be short.", "Energies are from the valence-band top, and states are counted down to −12 eV. A shell may have gaps between its marks, so its centre is a mean and needn't be a level. Weight in a distant band can pull a mark far out, and the centre too.", "The shares of the highest filled and the lowest empty state are means over any states that are degenerate with them. Those within 0.3 eV can differ, since a flatter band nearby can outweigh that state.", "The rest of the states lies in shells that aren't named, such as most elements' outer s, or in no orbital, as between the atoms. Most metals' empty p shells aren't projected on, so their neighbours' counts and shares take in part of that weight.", "The empty d shell of Sr is projected on for the shares, and not for the counts.", "The d shell of Sr is wide enough to take in part of the neighbours' states, so its weight in the filled states can be too high.", "These states are calculated without spin–orbit coupling, which would split Se 4p.", "The remaining notes are on the crystal's structure and ground state.", "The gap in r²SCAN is typically 20 to 30% too narrow, by our tests."], "values": {"filled_shells": {"Se 4p": {"electrons_per_atom": 2.1, "centre_eV": -4.8, "lower_mark_eV": -6.4, "upper_mark_eV": -1.3}, "O 2p": {"electrons_per_atom": 5.0, "centre_eV": -2.43, "lower_mark_eV": -5.6, "upper_mark_eV": -0.7}}, "shares_within_0.3_eV_of_the_valence_band_top_percent": {"O 2p": 70, "Se 4p": 15, "Sr 4d": 3, "the rest": 12}, "shares_within_0.3_eV_of_the_conduction_band_bottom_percent": {"Se 4p": 45, "O 2p": 29, "Sr 4d": 9, "the rest": 17}, "shares_of_the_highest_filled_state_percent": {"O 2p": 71, "Se 4p": 15, "Sr 4d": 2, "the rest": 12}, "shares_of_the_lowest_empty_state_percent": {"Se 4p": 45, "O 2p": 25, "Sr 4d": 12, "the rest": 17}}, "structure": {"cell": {"a": 4.469, "b": 5.477, "c": 6.551, "beta": 107.27}, "sites": [["Sr", "2e", 0.1566, 0.25, 0.3], ["Se", "2e", 0.4327, 0.25, 0.8423], ["O", "2e", 0.8277, 0.25, 0.8901], ["O", "4f", 0.3221, 0.0104, 0.6708]], "relaxed_in": "r²SCAN", "starting_structure": "a measured one from the Crystallography Open Database"}, "ground_state": {"method": "r²SCAN", "program": "our DFT code", "energy_above_hull_meV_per_atom": 0, "magnetic_order": "none"}, "run_times": {"this_property": ["Our DFT code, r²SCAN single point with density of states, 2 runs (10 atoms, 120 k-points, 1,170-point k-mesh for the density of states): 9 to 26 s each on 16 vCPUs.", "Of these, the runs added for the analysis of the shells used 2.4 vCPU-minutes.", "Of these, the runs added for the analysis of the band edges used 6.9 vCPU-minutes."]}}